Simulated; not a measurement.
{"formula": "ZnBeSi2N4", "space_group": "I-4", "property": "point defect", "of": {"defect": "Be vacancy"}, "method": {"name": "HSE06 supercell at one k-point, with the atoms held where r²SCAN left them after a search in PBEsol, and corrected for its size", "program": "VASP 6.6.1, with our DFT code for the band gap and the permittivities, and pydefect 0.10.1 for the correction", "known_error": "This sort of defect wasn't checked systematically, but donors' levels deeper than 0.1 eV were 0.3 eV from measured ones on average, and anion vacancies' 0.5 eV; it binds localised holes less deeply than our study in r²SCAN, by up to 2 eV in the widest gaps."}, "notes": ["Charges from +2 to −2 were calculated, in a supercell of 96 atoms whose images lie 9.9 Å apart. There, at one mean-value k-point, away from Γ, VASP relaxed 28 defect structures with PBEsol, and then, with r²SCAN, the best at each charge that the defect held. A relaxation stops, often at its first step in the second functional, once it is predicted to gain under 4 meV more in the first or 8 meV in the second, and that gain is counted. One that runs out of steps may have up to 50 meV left. The size correction (after Kumagai and Oba) uses a static permittivity of 8.7 to 9.1 by axis.", "VASP then ran HSE06 on six of the defect's structures and on the perfect cell, with the atoms held. Those are the states that were stable in r²SCAN or might become so, and the hybrid hasn't tested any other charge. The valence-band top is the perfect cell's highest level, moved by r²SCAN's step from its k-point to the true top, and the gap of 4.8 eV is HSE06's by our DFT code.", "Each charge's spin was chosen at a k-point that splits degenerate levels, and in PBEsol unless another came close there, so a higher one may be the true one.", "The remaining notes are on the crystal's structure and ground state.", "The gap in r²SCAN is typically 20 to 30% too narrow, by our tests."], "caution": "Some of these results are doubtful; see the notes after them.", "values": {"host_band_gap_eV": 4.79, "stable_charges": [2, 1, 0, -1, -2], "transition_levels": [{"charges": "+2/+1", "above_valence_band_eV": 0.23, "below_conduction_band_eV": 4.55}, {"charges": "+1/0", "above_valence_band_eV": 0.99, "below_conduction_band_eV": 3.8}, {"charges": "0/-1", "above_valence_band_eV": 1.0, "below_conduction_band_eV": 3.78}, {"charges": "-1/-2", "above_valence_band_eV": 1.75, "below_conduction_band_eV": 3.04}]}, "structure": {"cell": {"a": 4.24, "c": 8.256}, "sites": [["Zn", "2a", 0, 0, 0], ["Be", "2c", 0, 0.5, 0.25], ["Si", "2b", 0, 0, 0.5], ["Si", "2d", 0, 0.5, 0.75], ["N", "8g", 0.219, 0.2311, 0.6336]], "relaxed_in": "r²SCAN", "starting_structure": "a calculated one from the Open Quantum Materials Database"}, "ground_state": {"method": "r²SCAN", "program": "our DFT code", "energy_above_hull_meV_per_atom": 51, "magnetic_order": "none"}, "notes_on_the_results": {"notes": ["The study in r²SCAN doesn't give +2 as a stable charge. In the hybrid, our test of the orbitals doesn't show the last carriers there to be the band's own. They may still lie largely on the host's atoms, so that charge is less sure.", "A hybrid can put a charge's structures and spins in another order than r²SCAN does, and tends to favour bonds between anions. So any other one that r²SCAN had relaxed was to be repeated too, if by r²SCAN's differences of energy it would come within 0.2 eV of being stable in HSE06, or within 0.8 eV where it has more such bonds than r²SCAN's choice. That added one run, at a charge of +1, but that changes none of the stable states.", "As the Fermi level rises through the gap, the defect's charge goes from +2 to +1, then 0, then −1, then −2. (+2/+1) lies 0.23 eV above the valence-band top and 4.55 eV below the conduction-band bottom. (+1/0) lies 0.99 eV above the valence-band top and 3.80 eV below the conduction-band bottom. (0/−1) lies 1.00 eV above the valence-band top and 3.78 eV below the conduction-band bottom. (−1/−2) lies 1.75 eV above the valence-band top and 3.04 eV below the conduction-band bottom.", "At a charge of −2, its 4 nearest N (at first 1.82 Å away) move about 0.2 Å outwards. At a charge of −1, with one unpaired electron and 70% of the atoms' spin on one N, its 4 nearest N (at first 1.82 Å away) move about 0.2 Å outwards. At a charge of 0, with two unpaired electrons and 72% of the atoms' spin on four N, its 4 nearest N (at first 1.82 Å away) move about 0.25 Å outwards. At a charge of +1, with three unpaired electrons and 74% of the atoms' spin on four N, its 4 nearest N (at first 1.82 Å away) move about 0.25 Å outwards. At a charge of +2, with four unpaired electrons and 68% of the atoms' spin on four N, its 4 nearest N (at first 1.82 Å away) move about 0.3 Å outwards.", "With self-interaction taken out, the study in r²SCAN traps a hole 2.04 eV from the valence-band top, at a charge of −1. Methods can differ by half an eV or more on such a carrier, even on one structure.", "At a charge of 0 or above, the vacancy's holes can bond the anions around it in many ways. So further starting structures brought those anions together, or moved one towards the empty site. The most promising new structures, if any, were also relaxed in r²SCAN, and count where it finds them clearly lower. A still lower one isn't ruled out. That near the valence-band top, and at so high a charge, (+2/+1) may not lie in the gap at all, given the error of the correction for the cell's size.", "The charge 0 is stable by only 0.01 eV, which is within this method's error, so it may not be stable at all. HSE06 often makes so wide a gap too narrow, by a few tenths of an eV or, in the widest, by over 2 eV, so levels may lie further from one edge or both than is given, and one just inside the true gap may be missed."]}, "run_times": {"this_property": ["Our DFT code, r²SCAN single point (8 atoms, 128 k-points): 6 s on 4 vCPUs (Intel Xeon Platinum 8259CL).", "Our DFT code, HSE06 single point with band energies (8 atoms, 75 k-points, bands at 3 k-points): 19 s on 16 vCPUs (AMD EPYC).", "Our DFT code, r²SCAN single point with band energies (8 atoms, 245 k-points, bands at 4 k-points): 7 s on 4 vCPUs (AMD EPYC).", "Our DFT code, r²SCAN DFPT Γ-point phonons, permittivity and Born charges with their ground state (8 atoms, 128 k-points, further k-points of its own for the field's response): 12 s on 16 vCPUs (AMD EPYC).", "pydefect, finite-size charge corrections, 40 runs: 2 to 7 s each on 4 vCPUs, summing to 94 s.", "Its runs, timed or not, include those on the perfect crystal, and the semilocal search for the defect's structures."]}}